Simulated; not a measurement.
{"property": "adsorption energy", "adsorbate": "butyne", "adsorbate_name": "2-butyne", "adsorbate_formula": "C4H6", "surface": "bare Cu(111)", "series": ["Adsorption of butyne on the metals, nitrides and oxides that meet in selective deposition, changing the surface"], "definition": "The energy of the slab with one adsorbate, less those of the relaxed clean slab and the free adsorbate, so that a negative one means binding. It has no zero-point, thermal or spin–orbit term.", "method": "Plane-wave PAW DFT, with a dipole correction and Gaussian smearing of 0.2 eV, extrapolated to none. r²SCAN+rVV10 relaxed the slabs at a cutoff of 570 eV with a shifted 2×2 mesh, and their energies are single points with a shifted 4×4 mesh. rev-vdW-DF2 and vdW-DF2 each relaxed the lowest structure and its references again, with no search of its own (so a looser form may be lower in it) and with the slab scaled to its own lattice, at 510 eV (570 for vdW-DF2). The free adsorbate is in a box, at Γ with 0.01 eV of smearing, relaxed from a conformer that the learned potential OrbMol chose. The DFT code's cutoffs are the middle of a smooth edge, and its single points have its search for lower electronic states. The slab's runs have no spin.", "slab": "The slab was cut from the bulk crystal, with 4 atomic layers. The lowest 2 are held at the bulk's places. Its cell has 64 Cu, and one adsorbate on one side, which is 1.14 per nm².", "search": "The learned potential PET-MAD with D3 and another learned potential proposed poses from 240 starts and 48 further moves. DFT took a few steps in 4 trials, and went on to relax 2. The search was for the whole molecule, and didn't look for its reactions, whose products may lie much lower. Starts were put in contact, so a barrier may lie between the gas and a structure here.", "known_errors": "Against 16 measured energies of NH₃ and small organic molecules on Cu, Ag, Au and Pt, r²SCAN+rVV10 failed our check. It missed them by 0.22 eV on average (31% of their mean), always binding too strongly, and changes between like cases by 0.22 eV (42%). The other methods' errors in the energies were 11% in rev-vdW-DF2, 34% in vdW-DF2 and 55% in RPBE (4 cases). Against the RPA on its own structures, on Cu, Ru, Mo and TiN, r²SCAN+rVV10 bound molecules more strongly by 0.42 eV on average (44%, in 38 cases), and atoms and radicals by 0.45 eV (12%, in 17). rev-vdW-DF2 did so by 21% and 13%. In 70 random cases, two searches that were at least as thorough as this one differed by over 0.05 eV in five (by up to 1.2 eV, or about 50%), and in a sixth only one of them found a minimum with the molecule whole. So a lower structure is missed in a few per cent or more. In 25 cases, 1.3 to 2 times the area moved the energy by 0.02 eV on average (1%), and 0.19 at most. On ten metallic faces two more held layers moved CO's and O's energies by 0.06 eV on average (2%), and by 0.13 at most.", "adsorption_energy_eV": {"r²SCAN+rVV10": -1.65, "rev-vdW-DF2": -1.26, "vdW-DF2": -0.1}, "agreement": "The 3 functionals agree on the sign. They span 1.55 eV, or 94% of r²SCAN+rVV10's value.", "in_r²SCAN+rVV10": {"geometry": {"about": "A bond here is a distance within 0.4 Å of the sum of two covalent radii, or 0.3 Å with H.", "binding": "2 of its C are each bonded to 3 Cu of the surface.", "bonds_to_the_surface": {"adsorbate C (which had bonds to 2 C) to surface Cu": {"ang": [2.05, 2.06, 2.09, 2.1, 2.11, 2.11], "bond_index_ICOBI": [0.3, 0.29, 0.18, 0.18, 0.18, 0.18]}}, "height_of_its_lowest_C_over_the_outermost_Cu_ang": 1.51, "its_most_changed_bonds_free_and_adsorbed_ang": {"C–C": [[1.204, 1.373], [1.45, 1.511], [1.45, 1.511]]}, "largest_move_in_the_slab_but_for_H_ang": {"Cu": 0.15}, "shortest_distance_to_its_periodic_images_ang": 6.16}, "parts_of_the_energy_eV": {"straining_the_slab": 0.15, "straining_the_adsorbate": 3.25, "between_its_periodic_images_without_the_slab": 0.01, "joining_the_two_in_those_shapes": -5.06}, "rVV10's_term_within_the_whole_eV": -0.43, "bader_charges_e": {"net_on_the_adsorbate's_atoms": -0.63, "at_its_closest_bonds_before_and_after": {"adsorbate C (which had bonds to 2 C)": [-0.19, -0.39], "surface Cu": [-0.03, 0.15]}}, "dipole_of_the_free_adsorbate_debye": 0.0, "work_function_clean_and_covered_eV": [4.93, 4.12], "d_band_centre_of_the_clean_site_from_the_fermi_level_eV": {"Cu": -2.61}, "structure": {"about": "In Å, from the slab's nearest atom, with z along the outward normal.", "cell_ang": [[10.07, 0.0, 0.0], [-5.035, 8.721, 0.0], [0.0, 0.0, 27.0]], "adsorbate": ["C 0.01 3.60 2.76", "C 0.00 2.80 1.47", "C 0.02 1.43 1.47", "C 0.03 0.63 2.75", "H -0.89 3.37 3.34", "H 0.88 3.32 3.36", "H 0.04 4.68 2.59", "H 0.01 -0.45 2.58", "H -0.84 0.89 3.36", "H 0.93 0.86 3.33"], "nearest_atoms_of_the_slab": ["Cu 0.00 0.00 0.00", "Cu 0.02 4.25 0.01", "Cu -1.37 2.14 0.04", "Cu 1.38 2.12 0.04", "Cu 2.56 -0.08 -0.07", "Cu -2.54 -0.07 -0.07", "Cu -2.55 4.33 -0.06", "Cu 2.56 4.33 -0.07", "Cu 1.26 -2.22 -0.06", "Cu -1.25 -2.22 -0.06", "Cu 1.26 6.47 -0.06", "Cu -1.24 6.47 -0.06", "Cu 0.02 2.83 -2.08", "Cu -1.24 0.68 -2.07", "Cu 1.28 0.68 -2.08"]}}, "as_the_other_functionals_relaxed_it": {"rev-vdW-DF2": {"lattice_longer_by_percent": 1.3, "bond_from_its_C_to_Cu_ang": 2.07}, "vdW-DF2": {"lattice_longer_by_percent": 5.4, "bond_from_its_C_to_Cu_ang": 2.14}}, "orbital_levels_from_the_vacuum_eV": {"about": "An empty level within 1.2 eV of the vacuum is left out.", "r²SCAN+rVV10": {"free_adsorbate": {"highest_filled": -6.09}}}, "runs_below": "They are those on the slab with its adsorbate, and any that ran out of memory. The references' had like inputs, and are left out with their warnings. The first steps were stopped after six on purpose, which the DFT code can call a failure.", "run_times": ["relaxations with a learned potential, and not DFT (74 atoms): 22 s on one shared H100.", "search for poses with the learned potential PET-MAD-S 1.6.0 and D3 (74 atoms): 1,052 s on 16 vCPUs (AMD EPYC).", "r²SCAN+rVV10 first steps from several poses in the DFT code (74 atoms): 1,100 s on 8 vCPUs (AMD EPYC).", "r²SCAN+rVV10 relaxation, 2 runs (74 atoms): 90 to 347 s each on 8 vCPUs (AMD EPYC).", "r²SCAN+rVV10 single point (74 atoms): 697 s on 16 vCPUs (AMD EPYC).", "rev-vdW-DF2 relaxation (74 atoms): 187 s on 8 vCPUs (AMD EPYC).", "rev-vdW-DF2 single point (74 atoms): 58 s on 16 vCPUs (AMD EPYC).", "vdW-DF2 relaxation (74 atoms): 611 s on 8 vCPUs (AMD EPYC).", "vdW-DF2 single point (74 atoms): 108 s on 16 vCPUs (AMD EPYC)."]}